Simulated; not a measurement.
{"material": "amorphous SiO₂/largely crystalline HfO₂ with an oxide layer of 75% Ce and 25% Dy", "family": "dipole layers between amorphous silica and largely crystalline hafnia", "design": {"dopant": "Ce", "codopant": "Dy", "share": 25}, "added_cations_1e14_per_cm2": {"Ce": 5.44, "Dy": 1.81}, "method": "Learned potentials made this structure. NEP89 quenched the two films, and PET-MAD relaxed them, and then, with every mass set to 25 u, melted the middle of the stack at 5000 K, held it at 3200 K for 4.5 ps, cooled it to 1400 K in 9 ps and then to 100 K, and relaxed it. r²SCAN in our DFT code at 500 eV (PAW, Γ point, dipole correction) then relaxed it for up to 12 steps, towards 0.12 eV/Å. Atoms tagged 0 stayed where the potentials put them, and those tagged 2 moved as one body. The undoped stacks' and crystalline oxides' values were calculated beforehand in our DFT code, with the same PAW files. A threshold shift is the vacuum step of a blank, which is the same stack with a layer of HfO₂, less this stack's. The learned potential is poor for open 4f shells, so it melted Y in place of Dy, and only the DFT relaxation tells the two apart. There Dy is trivalent, with its 4f electrons held in the core, so their levels are left out of the gap.", "check_against_measurements": "This method missed its check: for six elements, differences between mean shifts were 0.32 V off, where 0.25 was allowed and predicting no change gives 0.44. That supports a large change's direction, and not its size. The other quantities are unchecked. No measured shift was compared for Ce. Measured with Dy alone, in other stacks: about −0.25 V from a 1 nm cap, of which an unknown share reached the interface (Van Elshocht et al., Journal of Vacuum Science and Technology B 27, 209, 2009).", "limits": "There is no silicon channel, gate metal or fixed charge, and the layer was put at the interface by hand. The potentials have no explicit long-range electrostatics. PET-MAD's energies favour large dipoles more than r²SCAN's do, so it probably exaggerates differences between layers. The slab's free faces can set its gap. The melt's height is fixed by an assumed volume for each oxide, which the added thickness mostly repeats.", "note": "This is one small glass. Its step scatters from glass to glass by 0.6 to 1.2 V, depending on the layer, so only the mean of many is a prediction. A state's shares are as our DFT code divides it among the atoms, and another division would give other shares.", "caution": "Some of these results are doubtful; see the notes after them.", "zero_of_the_shifts": "The blank only adds HfO₂ to HfO₂, which should shift nothing, yet its vacuum step lies 0.26 ± 0.05 V from that of the stack with no layer, for an unknown cause. So the zero of these shifts is unsure by about that much, and those from the blank were mostly more negative than the measured ones.", "threshold_shift_of_all_cells_V": {"mean": -0.391, "standard_error": 0.057, "cells": 126, "mean_from_the_stack_with_no_layer": -0.13}, "r2SCAN": {"vacuum_step_hafnia_less_silica_eV": -1.994, "slab_gap_eV": 1.645, "highest_filled_state_shares": {"O": 0.94, "Si": 0.0, "Hf": 0.01, "Ce": 0.04, "Dy": 0.01}, "lowest_empty_state_shares": {"O": 0.04, "Si": 0.0, "Hf": 0.0, "Ce": 0.96, "Dy": 0.0}, "threshold_shift_V": 1.078, "largest_force_left_eV_per_angstrom": 0.07, "dopants": {"Ce": {"effective_coordination_number": 4.98, "oxygen_bond_angstrom": 2.236, "share_of_its_oxygens_on_Si": 0.46, "share_of_its_oxygens_on_Hf": 0.42}, "Dy": {"effective_coordination_number": 5.9, "oxygen_bond_angstrom": 2.296, "share_of_its_oxygens_on_Si": 0.18, "share_of_its_oxygens_on_Hf": 0.64}}, "Si_O_Si_bridges": 42, "oxygens_on_one_Si": 12, "O_O_bonds": 0}, "structure_from_the_learned_potentials": {"cell_angstrom": [10.5, 10.5, 30.0], "elements": "O O O O O O O O O O Si O O Si O Si O Si Si Si O O Si O Si Si O O O O O O O O O Si Si Si Si O O O O Si Si Si Si O O O O O O Si O Si Si Si O Si Si O O O Si O O O O O O O O O Hf O O Hf O O O O Hf Hf O Hf Hf O O O O O O O Hf Hf Hf O O O Hf O O O O Hf O O O O O Hf Hf O O O O Hf O O O Hf Hf O O Hf Hf O O O Hf O Hf O O Hf Hf O Hf O Hf O O O O Ce O O O O O O Ce O O O O Ce O O Dy Ce O Ce Ce Dy O", "tags": "11111101011001100110110011000111111010000000110010101101010001010100000021221212222211112112111112211221111222121222221121212211222221111121221111111111111111111111111", "positions_angstrom": [[0.732, 4.278, 13.35], [5.22, 6.745, 13.43], [8.75, 7.182, 10.932], [1.275, 0.468, 10.263], [8.836, 3.226, 13.158], [9.886, 4.905, 11.278], [4.453, 9.65, 7.051], [9.508, 9.776, 11.103], [8.537, 1.467, 6.602], [0.432, 2.312, 15.931], [3.977, 6.097, 12.591], [7.376, 3.233, 5.29], [0.946, 4.693, 7.291], [3.175, 1.713, 12.956], [5.902, 0.144, 10.908], [6.876, 3.673, 9.213], [5.668, 2.308, 6.814], [6.031, 9.298, 11.797], [1.425, 2.064, 10.576], [7.638, 4.477, 6.33], [7.506, 4.778, 10.226], [6.971, 2.126, 9.687], [7.037, 1.801, 6.075], [3.736, 7.984, 9.11], [1.776, 1.438, 15.668], [10.374, 10.259, 9.832], [4.227, 7.091, 6.703], [0.634, 2.072, 6.883], [2.06, 8.692, 7.185], [9.928, 8.214, 13.251], [2.861, 0.141, 12.737], [4.218, 6.109, 10.961], [7.497, 8.925, 12.456], [4.715, 2.17, 13.226], [6.208, 9.028, 17.053], [10.15, 5.696, 7.315], [7.982, 4.214, 14.147], [1.544, 3.213, 7.621], [5.978, 0.838, 9.462], [6.539, 0.26, 5.698], [0.088, 8.867, 9.017], [5.784, 6.479, 8.68], [7.687, 3.846, 7.828], [4.573, 2.698, 7.94], [4.98, 3.656, 13.856], [4.877, 7.118, 9.887], [0.469, 8.68, 7.435], [9.09, 5.178, 6.19], [6.484, 4.147, 13.539], [5.279, 3.87, 8.855], [5.796, 8.116, 10.732], [10.352, 9.984, 6.659], [2.67, 2.389, 11.554], [8.991, 8.459, 11.937], [9.738, 0.863, 8.79], [10.136, 3.681, 12.317], [5.798, 6.813, 7.073], [8.885, 5.685, 10.302], [4.536, 1.378, 8.896], [9.944, 0.983, 7.189], [3.575, 8.362, 7.521], [4.78, 3.776, 15.463], [6.461, 5.6, 6.244], [6.544, 6.372, 16.271], [6.073, 9.755, 6.914], [4.579, 1.427, 19.864], [9.519, 5.755, 8.808], [6.605, 8.215, 6.762], [3.15, 3.108, 7.28], [6.627, 10.364, 8.33], [1.504, 2.949, 9.208], [10.481, 7.232, 6.918], [4.62, 1.361, 22.893], [1.746, 7.326, 18.885], [1.118, 8.082, 24.283], [1.115, 9.336, 22.7], [9.559, 0.08, 17.001], [6.366, 5.498, 23.182], [4.868, 4.462, 19.063], [1.12, 6.611, 22.895], [6.366, 4.123, 24.653], [8.114, 9.338, 22.7], [9.867, 5.499, 23.183], [4.619, 2.83, 24.284], [4.061, 8.493, 15.488], [0.698, 3.594, 20.52], [4.516, 3.35, 20.635], [0.47, 4.486, 18.819], [8.117, 6.614, 22.893], [8.117, 6.812, 19.617], [9.295, 2.982, 20.735], [1.12, 4.085, 22.703], [6.043, 8.173, 20.337], [6.559, 0.072, 21.117], [1.602, 8.69, 20.52], [10.008, 0.062, 18.937], [2.666, 1.132, 19.015], [2.869, 1.683, 24.71], [2.867, 4.124, 24.661], [2.448, 2.12, 14.356], [8.045, 4.748, 20.451], [9.862, 1.684, 24.71], [2.869, 6.934, 24.711], [6.271, 5.563, 21.124], [7.95, 9.616, 18.928], [7.054, 7.426, 17.835], [8.671, 5.684, 14.079], [6.367, 9.374, 24.658], [8.118, 1.366, 22.884], [4.617, 6.613, 22.891], [0.599, 1.793, 19.157], [9.865, 0.248, 23.183], [4.644, 6.42, 20.201], [6.366, 6.932, 24.71], [9.867, 6.934, 24.709], [4.623, 9.337, 22.698], [4.614, 4.086, 22.702], [2.867, 0.248, 23.183], [3.48, 8.023, 20.711], [7.984, 3.641, 15.691], [1.116, 1.361, 22.9], [4.715, 9.798, 20.488], [4.619, 8.082, 24.282], [6.275, 1.75, 17.013], [2.868, 9.375, 24.652], [8.117, 2.832, 24.279], [7.879, 1.573, 20.503], [9.432, 0.207, 20.988], [8.117, 4.09, 22.697], [6.372, 1.681, 24.707], [8.116, 8.083, 24.284], [9.866, 4.126, 24.654], [6.37, 0.246, 23.182], [3.208, 5.262, 21.062], [8.022, 4.477, 18.446], [7.435, 0.137, 17.041], [8.047, 8.666, 20.639], [9.924, 5.39, 21.072], [1.117, 2.834, 24.287], [2.736, 10.444, 21.028], [2.868, 5.496, 23.187], [9.862, 9.375, 24.655], [10.102, 8.434, 20.092], [3.972, 9.85, 18.62], [1.437, 9.889, 18.854], [2.746, 8.916, 13.868], [4.77, 7.001, 18.284], [2.596, 6.897, 12.971], [0.091, 2.422, 11.422], [7.767, 9.793, 15.208], [8.417, 1.56, 18.613], [1.265, 7.729, 15.492], [6.253, 8.06, 14.738], [1.421, 10.377, 15.276], [6.617, 3.063, 20.707], [3.881, 4.571, 13.087], [2.652, 1.487, 17.053], [0.345, 6.033, 14.424], [8.932, 7.746, 17.075], [10.414, 5.294, 16.434], [10.222, 6.565, 18.471], [6.081, 3.824, 17.086], [2.563, 2.769, 20.359], [9.765, 3.369, 17.246], [3.177, 8.231, 17.457], [9.927, 9.166, 15.423], [5.118, 9.326, 13.121]]}, "structure_after_r2SCAN": {"cell_angstrom": [10.5, 10.5, 30.0], "elements": "O O O O O O O O O O Si O O Si O Si O Si Si Si O O Si O Si Si O O O O O O O O O Si Si Si Si O O O O Si Si Si Si O O O O O O Si O Si Si Si O Si Si O O O Si O O O O O O O O O Hf O O Hf O O O O Hf Hf O Hf Hf O O O O O O O Hf Hf Hf O O O Hf O O O O Hf O O O O O Hf Hf O O O O Hf O O O Hf Hf O O Hf Hf O O O Hf O Hf O O Hf Hf O Hf O Hf O O O O Ce O O O O O O Ce O O O O Ce O O Dy Ce O Ce Ce Dy O", "tags": "11111101011001100110110011000111111010000000110010101101010001010100000021221212222211112112111112211221111222121222221121212211222221111121221111111111111111111111111", "positions_angstrom": [[0.692, 4.177, 13.335], [5.026, 6.719, 13.334], [8.775, 7.145, 10.916], [1.31, 0.425, 10.2], [8.779, 3.164, 13.004], [9.931, 4.85, 11.23], [4.453, 9.65, 7.051], [9.517, 9.774, 11.088], [8.537, 1.467, 6.602], [0.34, 2.214, 15.611], [3.846, 6.001, 12.478], [7.376, 3.233, 5.29], [0.946, 4.693, 7.291], [3.24, 1.616, 12.799], [5.908, 0.126, 10.9], [6.876, 3.673, 9.213], [5.668, 2.308, 6.814], [6.04, 9.274, 11.758], [1.461, 2.016, 10.523], [7.638, 4.477, 6.33], [7.513, 4.768, 10.237], [6.971, 2.125, 9.69], [7.037, 1.801, 6.075], [3.736, 7.984, 9.11], [1.701, 1.351, 15.428], [10.382, 10.256, 9.812], [4.227, 7.091, 6.703], [0.634, 2.072, 6.883], [2.06, 8.692, 7.185], [9.936, 8.161, 13.184], [2.942, 0.046, 12.545], [4.139, 6.064, 10.871], [7.5, 8.872, 12.396], [4.764, 2.085, 13.113], [6.118, 9.001, 16.79], [10.15, 5.696, 7.315], [7.936, 4.17, 13.976], [1.544, 3.213, 7.621], [5.978, 0.838, 9.462], [6.539, 0.26, 5.698], [0.088, 8.867, 9.017], [5.784, 6.479, 8.68], [7.687, 3.846, 7.828], [4.573, 2.698, 7.94], [4.94, 3.597, 13.704], [4.857, 7.095, 9.863], [0.469, 8.68, 7.435], [9.09, 5.178, 6.19], [6.426, 4.139, 13.399], [5.279, 3.87, 8.855], [5.766, 8.07, 10.737], [10.352, 9.984, 6.659], [2.755, 2.328, 11.424], [8.997, 8.439, 11.881], [9.738, 0.863, 8.79], [10.137, 3.603, 12.25], [5.798, 6.813, 7.073], [8.902, 5.65, 10.292], [4.536, 1.378, 8.896], [9.944, 0.983, 7.189], [3.575, 8.362, 7.521], [4.681, 3.755, 15.294], [6.461, 5.6, 6.244], [6.459, 6.299, 16.173], [6.073, 9.755, 6.914], [4.468, 1.352, 19.587], [9.519, 5.755, 8.808], [6.605, 8.215, 6.762], [3.15, 3.108, 7.28], [6.627, 10.364, 8.33], [1.504, 2.949, 9.208], [10.481, 7.232, 6.918], [4.48, 1.287, 22.612], [1.575, 7.209, 18.693], [0.978, 8.008, 24.001], [0.975, 9.262, 22.418], [9.491, 0.106, 16.765], [6.226, 5.424, 22.901], [4.736, 4.382, 18.8], [0.98, 6.536, 22.614], [6.226, 4.049, 24.371], [7.974, 9.264, 22.418], [9.727, 5.425, 22.901], [4.479, 2.756, 24.003], [3.978, 8.398, 15.341], [0.587, 3.506, 20.262], [4.385, 3.27, 20.371], [0.411, 4.381, 18.559], [7.977, 6.539, 22.611], [8.013, 6.742, 19.394], [9.171, 2.91, 20.458], [0.98, 4.011, 22.421], [5.934, 8.107, 19.901], [6.44, -0.019, 20.831], [1.467, 8.602, 20.283], [9.891, -0.034, 18.696], [2.542, 1.038, 18.772], [2.729, 1.609, 24.429], [2.727, 4.05, 24.38], [2.455, 2.01, 14.159], [7.912, 4.687, 20.202], [9.722, 1.61, 24.428], [2.729, 6.86, 24.429], [6.119, 5.512, 20.842], [7.855, 9.528, 18.647], [6.884, 7.444, 17.713], [8.606, 5.646, 13.906], [6.227, 9.3, 24.376], [7.978, 1.292, 22.603], [4.477, 6.539, 22.61], [0.466, 1.7, 18.913], [9.725, 0.174, 22.902], [4.481, 6.339, 19.906], [6.226, 6.858, 24.428], [9.727, 6.86, 24.427], [4.483, 9.263, 22.416], [4.474, 4.012, 22.42], [2.727, 0.174, 22.901], [3.358, 7.956, 20.433], [7.948, 3.598, 15.515], [0.976, 1.287, 22.618], [4.589, 9.723, 20.176], [4.479, 8.008, 24.001], [6.212, 1.707, 16.664], [2.728, 9.301, 24.37], [7.977, 2.758, 23.997], [7.745, 1.523, 20.239], [9.274, 0.131, 20.722], [7.977, 4.016, 22.415], [6.232, 1.607, 24.426], [7.976, 8.009, 24.002], [9.726, 4.052, 24.372], [6.23, 0.172, 22.9], [3.054, 5.184, 20.784], [7.965, 4.384, 18.225], [7.349, 0.106, 16.773], [7.938, 8.621, 20.389], [9.806, 5.321, 20.784], [0.977, 2.76, 24.005], [2.602, 10.367, 20.754], [2.728, 5.422, 22.906], [9.722, 9.301, 24.374], [9.963, 8.373, 19.864], [3.808, 9.776, 18.35], [1.301, 9.78, 18.594], [2.771, 8.832, 13.68], [4.588, 6.928, 17.997], [2.44, 6.766, 12.856], [0.146, 2.336, 11.409], [7.747, 9.716, 14.994], [8.254, 1.485, 18.356], [1.251, 7.653, 15.497], [6.233, 7.966, 14.614], [1.404, 10.271, 15.062], [6.482, 3.008, 20.434], [3.816, 4.46, 12.918], [2.53, 1.442, 16.83], [0.286, 5.985, 14.288], [8.817, 7.705, 16.86], [10.305, 5.209, 16.23], [10.06, 6.44, 18.255], [6.027, 3.802, 16.88], [2.44, 2.67, 20.12], [9.714, 3.225, 17.027], [2.923, 8.114, 17.198], [9.883, 9.084, 15.304], [5.136, 9.301, 13.091]]}, "notes_on_the_results": {"known_limit": "Where our DFT code holds a lanthanide's 4f shell in the core, it uses pslibrary's PAW files with an added f projector. That projector was set by agreement with VASP, so a repeat in VASP isn't wholly independent. "}, "run_times": ["melt and quench of 2 cells with the learned potential PET-MAD, 64 runs (167 atoms): 2,269 to 6,037 s each on 4 vCPUs (AMD EPYC, Intel Xeon).", "r²SCAN relaxation in our DFT code, 127 runs (167 atoms): 453 to 4,989 s each on 16 vCPUs (AMD EPYC, Intel Xeon).", "HSE06 single point in our DFT code, 4 runs (167 atoms): 740 to 1,771 s each on 16 vCPUs (Intel Xeon).", "r²SCAN relaxation in our DFT code, with no result as it passed its time limit: 21,604 s on 16 vCPUs (Intel Xeon)."]}